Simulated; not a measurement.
{"material": "amorphous Al₅₂Mg₂₄Zr₂₄ oxide", "family": "silicate glasses and oxynitrides", "design": {"base": "Al", "second": "Mg", "second_percent": 24, "third": "Zr", "third_percent": 24, "fourth": null, "fourth_percent": 0, "nitrogen": 0}, "nominal_atomic_percent": {"Al": 20.8, "Mg": 9.6, "O": 60.0, "Zr": 9.6}, "method": "One cell of this glass, which learned potentials quenched from the melt and DFT then relaxed. One cell's values scatter about the glass's. Springs kept the hot anions from pairing. So fast a quench leaves more disorder than a real glass has, and the composition may really crystallise or unmix. VASP then calculated the cells in r²SCAN+rVV10 at one k-point, without spin. A cell counts as relaxed if no force is over 0.15 eV/Å. A learned potential proposes how the ions follow a strain or a field, and directions in which it slides are pinned. That can leave one cell's modulus a fifth too high. The moduli are Voigt's averages, an upper bound. Neighbours are counted within 1.32 times the cation's usual distance to its three nearest anions, and their means are over the cations. The mean bond length averages each kind of bond's median. The formation energy is from the elements' crystals and molecules, whose runs had their own cutoff and k-meshes, with no correction. The electrons' responses are plain r²SCAN's. The spectrum is of independent electrons on a finer mesh, with the empty bands raised by HSE06's shift. Tauc's line is fitted where α is 30,000 to 200,000 per cm, and no gap is given where it ends well below the cells' lowest transitions. The index is at 633 nm, from ε∞ in a finite field, with that spectrum's dispersion.", "check_against_measurements": {"summary": "Against measurements on dense films and bulk glasses of oxides and oxynitrides, this method's mean error, and its root-mean-square error in a change, were: density 1% low and 5% (45 cases); Young's modulus 18% low and 21% (29 cases); index 1% high and 3% (34 cases); dielectric constant κ 3% low and 37% (76 cases); Tauc gap 13% low and 23% (31 cases, and 1 with no value). Over amorphous materials of all sorts, they were 1% high and 2% for 50 bond lengths, and 1% high and 13% for 53 coordination numbers. No formation energy or thermal conductivity was compared.", "properties": {"density": {"bar": "met", "least_change_taken_as_resolved": "12%"}, "Young's modulus": {"bar": "missed, with an error in a change of 21% (23% among films), against a bar of 11% and 64% for predicting no change", "least_change_taken_as_resolved": "26%"}, "refractive index": {"bar": "missed, with an error in a change of 4.1% among films, against a bar of 3.5% and 19% for predicting no change", "least_change_taken_as_resolved": "7%"}, "dielectric constant κ": {"bar": "missed, with an error in a change of 37% (45% among films), against a bar of 15% and 90% for predicting no change", "least_change_taken_as_resolved": "57%"}, "Tauc gap": {"bar": "missed, with an error in a change of 23%, against a bar of 9% and 39% for predicting no change", "least_change_taken_as_resolved": "26%"}, "mean bond length": {"bar": "missed, with an error in a change of 2.7% among films, against a bar of 2% and 22% for predicting no change", "least_change_taken_as_resolved": "4%"}, "mean coordination number": {"bar": "missed, with an error in a change of 13% (15% among films), against a bar of 10% and 69% for predicting no change", "least_change_taken_as_resolved": "17%"}}}, "atoms_in_the_cell": {"Al": 22, "Mg": 10, "O": 61, "Zr": 9}, "density_g_per_cm3": 3.928, "youngs_modulus_gpa": 152.67, "mean_coordination": 5.122, "mean_bond_length_angstrom": 1.953, "formation_energy_ev_per_atom": -3.271, "static_dielectric_constant": 13.287, "refractive_index": 1.842, "tauc_gap_ev": 5.458, "bulk_modulus_gpa": 116.311, "shear_modulus_gpa": 59.579, "electronic_dielectric_constant": 3.319, "hse06_gap_between_levels_at_gamma_ev": 5.135, "failures": [], "structure_from_the_learned_potential": {"cubic_cell_side_angstrom": 10.37, "positions_angstrom": {"Al": [[0.749, 5.545, 7.82], [3.634, 2.307, 3.683], [8.926, 1.226, 2.303], [7.099, 1.786, 9.754], [5.273, 1.826, 6.589], [9.755, 2.78, 8.049], [1.641, 0.307, 9.197], [3.776, 1.122, 1.208], [8.552, 5.249, 6.118], [7.601, 9.638, 0.556], [5.822, 4.922, 5.04], [0.335, 9.684, 6.19], [7.192, 7.175, 8.941], [2.434, 8.079, 7.464], [9.194, 0.105, 8.248], [2.546, 4.895, 3.361], [7.432, 7.388, 4.419], [4.57, 3.95, 1.278], [8.699, 4.595, 10.28], [0.354, 6.781, 5.406], [6.682, 3.955, 8.073], [6.99, 5.174, 2.31]], "Mg": [[9.998, 4.348, 2.951], [1.37, 2.446, 6.102], [3.056, 4.868, 6.256], [5.191, 7.506, 6.4], [1.936, 5.855, 0.72], [1.065, 2.797, 1.03], [3.283, 0.193, 6.362], [2.351, 8.746, 1.004], [1.145, 0.631, 3.461], [7.053, 9.779, 6.614]], "O": [[0.903, 3.844, 7.47], [2.47, 1.619, 2.424], [5.654, 2.466, 8.353], [7.649, 1.447, 3.466], [7.075, 6.127, 5.657], [6.036, 7.768, 10.216], [6.583, 4.154, 3.666], [0.352, 1.067, 8.282], [3.341, 4.524, 0.11], [1.394, 4.509, 2.036], [4.882, 1.32, 2.612], [4.441, 5.933, 5.365], [6.012, 3.599, 6.217], [1.064, 6.329, 9.326], [9.018, 9.862, 6.607], [4.763, 2.434, 0.387], [3.287, 2.102, 7.174], [6.532, 9.423, 2.04], [9.092, 4.411, 4.698], [6.65, 6.795, 2.961], [6.272, 5.675, 8.445], [1.801, 9.117, 2.848], [2.482, 3.555, 4.75], [4.429, 8.892, 3.37], [3.382, 8.589, 5.968], [8.208, 1.001, 0.743], [3.504, 6.466, 2.851], [1.378, 6.092, 4.153], [9.755, 10.226, 3.061], [9.16, 7.17, 4.228], [8.324, 4.008, 7.345], [2.904, 9.816, 8.308], [2.342, 1.693, 10.122], [7.288, 3.602, 9.817], [10.159, 2.404, 2.527], [5.681, 5.298, 1.07], [9.771, 6.248, 6.806], [6.761, 1.154, 5.746], [3.917, 9.862, 0.534], [0.761, 7.308, 1.308], [3.528, 7.234, 0.474], [0.758, 8.72, 7.682], [8.285, 1.588, 8.424], [8.582, 9.158, 9.287], [8.631, 6.316, 9.562], [6.576, 8.785, 4.987], [8.848, 8.434, 1.234], [6.359, 0.138, 9.822], [5.155, 0.091, 7.283], [3.801, 4.709, 8.056], [9.7, 2.176, 6.119], [6.505, 8.267, 7.738], [10.03, 3.551, 9.782], [8.579, 4.891, 1.655], [4.356, 1.309, 5.009], [1.857, 6.444, 6.709], [3.991, 7.498, 8.188], [3.995, 3.867, 2.89], [0.765, 8.431, 5.005], [0.937, 9.552, 10.32], [1.458, 0.535, 5.488]], "Zr": [[5.973, 0.154, 3.757], [5.151, 7.754, 1.86], [10.152, 8.316, 2.795], [2.802, 7.881, 4.139], [8.085, 2.573, 5.128], [3.657, 2.913, 8.95], [4.91, 9.399, 8.984], [4.504, 6.035, 9.491], [10.142, 7.88, 9.945]]}}, "structure_relaxed_by_dft": {"cubic_cell_side_angstrom": 10.364, "positions_angstrom": {"Al": [[0.755, 5.543, 7.816], [3.629, 2.308, 3.684], [8.922, 1.214, 2.304], [7.102, 1.778, 9.755], [5.264, 1.829, 6.59], [9.744, 2.778, 8.04], [1.64, 0.32, 9.198], [3.767, 1.131, 1.21], [8.548, 5.235, 6.125], [7.591, 9.622, 0.553], [5.814, 4.915, 5.035], [0.329, 9.671, 6.177], [7.194, 7.165, 8.932], [2.427, 8.071, 7.457], [9.194, 0.104, 8.242], [2.55, 4.899, 3.354], [7.429, 7.382, 4.432], [4.58, 3.955, 1.279], [8.694, 4.591, 10.272], [0.349, 6.77, 5.397], [6.677, 3.947, 8.074], [6.995, 5.174, 2.316]], "Mg": [[9.998, 4.349, 2.953], [1.367, 2.442, 6.098], [3.056, 4.866, 6.248], [5.183, 7.508, 6.391], [1.941, 5.86, 0.723], [1.047, 2.803, 1.021], [3.28, 0.195, 6.363], [2.349, 8.746, 1.001], [1.145, 0.627, 3.456], [7.042, 9.776, 6.621]], "O": [[0.896, 3.841, 7.461], [2.463, 1.621, 2.425], [5.648, 2.464, 8.35], [7.639, 1.444, 3.453], [7.071, 6.11, 5.656], [6.046, 7.764, 10.21], [6.593, 4.147, 3.669], [0.353, 1.074, 8.276], [3.352, 4.536, 0.113], [1.397, 4.507, 2.029], [4.876, 1.324, 2.611], [4.432, 5.934, 5.349], [5.996, 3.601, 6.22], [1.083, 6.335, 9.318], [9.009, 9.854, 6.6], [4.752, 2.438, 0.389], [3.28, 2.099, 7.17], [6.531, 9.411, 2.039], [9.098, 4.402, 4.704], [6.654, 6.792, 2.97], [6.266, 5.665, 8.442], [1.796, 9.111, 2.841], [2.485, 3.553, 4.746], [4.42, 8.892, 3.367], [3.382, 8.586, 5.965], [8.212, 0.989, 0.74], [3.508, 6.462, 2.839], [1.381, 6.091, 4.142], [9.744, 10.213, 3.068], [9.155, 7.16, 4.233], [8.32, 3.996, 7.35], [2.894, 9.813, 8.304], [2.331, 1.706, 10.12], [7.285, 3.592, 9.82], [10.149, 2.402, 2.528], [5.69, 5.304, 1.077], [9.768, 6.238, 6.803], [6.75, 1.155, 5.74], [3.908, 9.872, 0.523], [0.769, 7.305, 1.3], [3.535, 7.246, 0.467], [0.751, 8.707, 7.673], [8.279, 1.582, 8.42], [8.574, 9.148, 9.272], [8.632, 6.302, 9.55], [6.56, 8.773, 4.993], [8.848, 8.428, 1.226], [6.353, 0.136, 9.814], [5.147, 0.09, 7.283], [3.78, 4.712, 8.049], [9.693, 2.172, 6.107], [6.496, 8.25, 7.731], [10.025, 3.546, 9.773], [8.581, 4.89, 1.652], [4.35, 1.308, 5.006], [1.857, 6.438, 6.697], [3.983, 7.495, 8.176], [3.995, 3.866, 2.886], [0.769, 8.42, 4.999], [0.931, 9.56, 10.318], [1.458, 0.529, 5.485]], "Zr": [[5.959, 0.154, 3.759], [5.155, 7.74, 1.865], [10.151, 8.301, 2.792], [2.805, 7.878, 4.136], [8.078, 2.564, 5.108], [3.647, 2.92, 8.947], [4.898, 9.388, 8.985], [4.5, 6.039, 9.48], [10.14, 7.879, 9.931]]}}, "run_times": ["melt and quench on the learned potential PET-MAD-S 1.6 (with VASP's single points, to correct its pressure), 6 runs (98 to 105 atoms): 5,794 to 7,471 s each on 4 vCPUs (AMD EPYC).", "r²SCAN+rVV10 relaxation in VASP, 6 runs (98 to 105 atoms): 188 to 360 s each on 16 vCPUs (AMD EPYC, Intel Xeon).", "r²SCAN response to a field in VASP, 4 runs (98 to 105 atoms): 567 to 1,304 s each on 16 vCPUs (AMD EPYC, Intel Xeon).", "r²SCAN+rVV10 force constants in VASP, 4 runs (98 to 105 atoms): 478 to 838 s each on 16 vCPUs (AMD EPYC, Intel Xeon).", "r²SCAN+rVV10 elastic constants in VASP, 6 runs (98 to 105 atoms): 582 to 1,129 s each on 16 vCPUs (AMD EPYC, Intel Xeon).", "HSE06 levels in VASP, 4 runs (98 to 105 atoms): 107 to 226 s each on 16 vCPUs (AMD EPYC, Intel Xeon).", "r²SCAN optical spectrum in VASP, 4 runs (98 to 105 atoms): 330 to 720 s each on 16 vCPUs (AMD EPYC, Intel Xeon)."]}